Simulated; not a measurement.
{"formula": "Hf4C3As", "space_group": "P6_3/mmc", "property": "electric field gradients and quadrupole couplings", "method": {"name": "r²SCAN", "program": "dft", "known_error": "In our tests on 74 crystals, 83 quadrupole couplings of various elements lay typically 10% from the measured ones, and within 25% four times in five, though small ones can be far off."}, "notes": ["The gradients are for atoms at rest. Vzz is the tensor's principal value of largest size. A coupling is the size of eQVzz/h, for the isotope's tabulated quadrupole moment Q (Stone, IAEA, INDC(NDS)-0833, 2021). A site's number counts its element's sites in the structure's order.", "Spin–orbit coupling is left out, which can move the gradients at and beside Hf. In our tests it moved some heavy elements' by next to nothing, and Bi's in Bi₂Se₃ by over half."], "caution": "Some of these results are doubtful; see the notes after them.", "values": {"sites": {"Hf1": {"Vzz_1e21_V_per_m2": 4.47, "asymmetry": 0.0, "isotope": "177Hf", "quadrupole_coupling_size_MHz": 365, "highest_NQR_line_MHz": 78.1}, "Hf2": {"Vzz_1e21_V_per_m2": 0.33, "asymmetry": 0.0, "isotope": "177Hf", "quadrupole_coupling_size_MHz": 27.3, "highest_NQR_line_MHz": 5.84}, "C1": {"Vzz_1e21_V_per_m2": 0.44, "asymmetry": 0.0}, "C2": {"Vzz_1e21_V_per_m2": 0.33, "asymmetry": 0.0}, "As": {"Vzz_1e21_V_per_m2": -2.92, "asymmetry": 0.0, "Vzz_axis": "along c", "isotope": "75As", "quadrupole_coupling_size_MHz": 22.0, "highest_NQR_line_MHz": 11.0}}}, "structure": {"cell": {"a": 3.364, "c": 23.045}, "sites": [["Hf", "4e", 0, 0, 0.1672], ["Hf", "4f", "1/3", "2/3", 0.0556], ["C", "2a", 0, 0, 0], ["C", "4f", "1/3", "2/3", 0.6173], ["As", "2c", "1/3", "2/3", 0.25]], "relaxed_in": "r²SCAN", "starting_structure": "a calculated one from the Open Quantum Materials Database"}, "ground_state": {"method": "r²SCAN", "program": "dft", "energy_above_hull_meV_per_atom": 0, "magnetic_order": "none"}, "notes_on_the_results": {"notes": ["At As, a coarser mesh of k-points changes the gradient by 10%.", "By Löwdin's projections, As's p orbital along the axis of Vzz holds 1.33 electrons, and the two across it 1.25 each on average. These counts move charge from anions to cations, so they compare only between sites with like neighbours, and to about 0.03 electron. In our tests an imbalance of under 0.2 electron followed the gradient poorly.", "At Hf1, Hf2, C1 and C2, a coarser mesh of k-points may change the gradient by up to a quarter, or by 0.04 × 10²¹ V/m² where it is small."]}, "run_times": {"this_property": ["r²SCAN single point with electric field gradients, 2 runs (16 atoms): 18 s (1,083 k-points) and 18 s (675 k-points) on 16 vCPUs (Intel Xeon).", "r²SCAN single point (16 atoms, 675 k-points): 17 s on 16 vCPUs (AMD EPYC).", "Together these used 14 vCPU-minutes."]}}